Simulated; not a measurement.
{"formula": "TlAgZrTe3", "space_group": "P2_1/m", "property": "Bader charges", "method": {"name": "r²SCAN+rVV10, with Bader's analysis of the density", "program": "our DFT code", "known_error": "In our tests on over 100 crystals, our DFT code's and VASP's mean charges of an element differed by 0.01 e in the median, and by about 0.3 e at most, in perchlorates, where our DFT code's match a calculation with all the electrons."}, "notes": ["Sites are numbered by element in the order of the structure's list, and are given only where an element's atoms differ by 0.05 e or more.", "A Bader charge is not an oxidation state: in a salt it's usually smaller, and in an alloy it also counts how the atoms share the space.", "Our own script averages the atoms' charges, and gives any maximum of the density on a bond between two like atoms of a non-metal or metalloid to those atoms.", "The values leave out spin–orbit coupling.", "The remaining notes are on the crystal's structure and ground state.", "The ground state's two gaps alone don't show whether spin–orbit coupling has inverted the bands.", "r²SCAN+rVV10 puts Cu's and Ag's filled d levels too high, so such a compound's gap is typically 0.6 to 1.1 eV too narrow, and can close.", "With spin–orbit coupling a gap in r²SCAN+rVV10 is usually too narrow, unless the bands are inverted, so it needn't be nearer the real one than the gap without."], "structure": {"cell": {"a": 8.537, "b": 4.171, "c": 10.653, "beta": 109.28}, "sites": [["Tl", "2e", 0.2371, 0.25, 0.2069], ["Ag", "2e", 0.4271, 0.25, 0.8993], ["Zr", "2e", 0.7993, 0.25, 0.3299], ["Te", "2e", 0.4234, 0.25, 0.6382], ["Te", "2e", 0.7765, 0.25, 0.0575], ["Te", "2e", 0.9421, 0.25, 0.6269]], "relaxed_in": "r²SCAN+rVV10", "starting_structure": "a calculated one from the Alexandria database"}, "values": {"mean_charges_e": {"Tl": 0.51, "Ag": 0.03, "Zr": 1.78, "Te": -0.77}, "charges_of_unlike_sites_e": {"Te1": -0.78, "Te2": -0.62, "Te3": -0.93}, "mean_basin_volumes_Å3": {"Tl": 30.5, "Ag": 20.6, "Zr": 15.1, "Te": 37.6}}, "ground_state": {"method": "r²SCAN+rVV10", "program": "our DFT code", "energy_above_hull_meV_per_atom": 0, "magnetic_order": "none"}, "run_times": {"this_property": ["Our DFT code, r²SCAN+rVV10 single point with Bader charges (12 atoms, 120 k-points): 19 s on 16 vCPUs (Intel Xeon)."]}}